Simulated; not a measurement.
{"formula": "Mg4ZrNb3N8", "space_group": "R-3m", "property": "electric field gradients and quadrupole couplings", "method": {"name": "r²SCAN", "program": "dft", "known_error": "In our tests on 74 crystals, 83 quadrupole couplings of various elements lay typically 10% from the measured ones, and within 25% four times in five, though small ones can be far off."}, "notes": ["The gradients are for atoms at rest. Vzz is the tensor's principal value of largest size. A coupling is the size of eQVzz/h, for the isotope's tabulated quadrupole moment Q (Stone, IAEA, INDC(NDS)-0833, 2021). A site's number counts its element's sites in the structure's order."], "caution": "Some of these results are doubtful; see the notes after them.", "structure": {"cell": {"a": 6.187, "c": 15.45}, "sites": [["Mg", "3a", 0, 0, 0], ["Mg", "9e", 0.5, 0, 0], ["Zr", "3b", 0, 0, 0.5], ["Nb", "9d", 0.5, 0, 0.5], ["N", "6c", 0, 0, 0.2481], ["N", "18h", 0.1638, 0.8362, 0.0858]], "relaxed_in": "r²SCAN", "starting_structure": "a calculated one from the Alexandria database"}, "values": {"sites": {"Mg1": {"Vzz_1e21_V_per_m2": 0.04}, "Mg2": {"Vzz_1e21_V_per_m2": -0.13, "asymmetry": 0.06, "isotope": "25Mg", "quadrupole_coupling_size_MHz": 0.63, "highest_NQR_line_MHz": 0.189}, "Zr": {"Vzz_1e21_V_per_m2": -1.07, "asymmetry": 0.0, "isotope": "91Zr", "quadrupole_coupling_size_MHz": 4.55, "highest_NQR_line_MHz": 1.37}, "Nb": {"Vzz_1e21_V_per_m2": -2.94, "asymmetry": 0.59, "Vzz_axis": "along c", "isotope": "93Nb", "quadrupole_coupling_size_MHz": 22.7, "highest_NQR_line_MHz": 3.68}, "N1": {"Vzz_1e21_V_per_m2": -0.31, "asymmetry": 0.0, "isotope": "14N", "quadrupole_coupling_size_MHz": 0.155, "highest_NQR_line_MHz": 0.116}, "N2": {"Vzz_1e21_V_per_m2": -0.55, "asymmetry": 0.86, "isotope": "14N", "quadrupole_coupling_size_MHz": 0.27, "highest_NQR_line_MHz": 0.26}}}, "ground_state": {"method": "r²SCAN", "program": "dft", "energy_above_hull_meV_per_atom": 84, "magnetic_order": "none"}, "notes_on_the_results": {"notes": ["By Löwdin's projections, Nb's d orbitals hold 3.68 electrons, and dxy + dx²−y² − (dxz + dyz)/2 − dz² is −0.11, with z along the axis of Vzz. These counts move charge from anions to cations, so they compare only between sites with like neighbours, and to about 0.03 electron. A positive imbalance makes Vzz more positive, but uneven p orbitals, which aren't counted, often outweigh it.", "At Mg1, Mg2, Zr, N1 and N2, a coarser mesh of k-points may change the gradient by up to a quarter, or by 0.04 × 10²¹ V/m² where it is small.", "At Mg1 the asymmetry comes out as 0.00, and 25Mg's coupling and highest NQR line as 0.188 and 0.056 MHz. Only Vzz is given as a value, and it shows only that the gradient is near zero, since in a metal so small a one may be mostly the k-mesh's noise.", "Where the asymmetry is near 1, Vzz's sign and axis say little."]}, "run_times": {"this_property": ["r²SCAN single point with electric field gradients (16 atoms, 11×11×11 k-mesh): 14 s on 16 vCPUs (Intel Xeon).", "r²SCAN single point with electric field gradients (16 atoms, 8×8×8 k-mesh): 20 s on 4 vCPUs (Intel Xeon).", "r²SCAN single point (16 atoms, 11×11×11 k-mesh): 18 s on 16 vCPUs (Intel Xeon).", "Together these used 9.9 vCPU-minutes."]}}